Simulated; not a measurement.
{"series": "Defects on Ga's site in GaAs, at a charge of −2, as scatterers of heat", "what_changes": "the guest", "about": "These values are gathered from the members' own records, and the series may have further members that aren't given here. A pair of members is compared in the methods that have both. The methods disagree on it if two put it in opposite orders, each by more than any stated margin, and it's otherwise too close to tell if one is within that margin. Signs are counted likewise. A percentage is null where the mean size is within the margin. Agreement between methods doesn't show that they're right.", "quantities": [{"quantity": "the thermal resistivity that 1e20 defects per cm³ add at 300 K, in m K/kW", "methods_and_checks": ["Each value is from VASP's force constants in that method, our T-matrix for one defect, and phono3py's Boltzmann equation, with our own sum over the three lowest branches. HSE06 and PBEsol take part of their force constants from r²SCAN, so the three aren't independent. Scattering by free carriers is left out, and for dopants that give them the measured added resistivity is typically four times r²SCAN's. For other impurities r²SCAN's is typically off by a factor of 1.6, either way. Both missed our pass mark of 1.5. Defects nearly always lower the conductivity, so the tally of signs says little here."], "members": [{"member": "Li", "r²SCAN": 16.9, "HSE06": 16.5, "PBEsol": 21.2}, {"member": "Na", "note": "It's rough in PBEsol, for a reason that its own record gives.", "r²SCAN": 26.2, "HSE06": 24.8, "PBEsol": 32.3}, {"member": "K", "note": "It's rough in every method, for a reason that its own record gives. In r²SCAN the guest has moved 0.9 Å off the site of the Ga that it replaces, so it isn't a plain substitution.", "r²SCAN": 38.1, "HSE06": 34.4, "PBEsol": 45.1}, {"member": "Cu", "r²SCAN": 4.87, "HSE06": 5.98, "PBEsol": 4.92}, {"member": "Ag", "r²SCAN": 17.2, "HSE06": 16.2, "PBEsol": 17.6}, {"member": "Au", "r²SCAN": 21.9, "HSE06": 20.9, "PBEsol": 22.8}], "agreement": {"all methods": {"on_each_member's_sign": {"agree": 6, "disagree": 0}, "on_each_pair's_order": {"agree": 14, "disagree": 1}}, "HSE06 against r²SCAN": {"on_each_member's_sign": {"agree": 6, "disagree": 0}, "on_each_pair's_order": {"agree": 14, "disagree": 1}, "mean_difference": -1.06, "mean_absolute_difference_as_percent_of_the_mean_size": 6.9, "mean_absolute_difference_in_changes_between_members_as_percent_of_their_mean_size": 13.6}, "PBEsol against r²SCAN": {"on_each_member's_sign": {"agree": 6, "disagree": 0}, "on_each_pair's_order": {"agree": 14, "disagree": 1}, "mean_difference": 3.13, "mean_absolute_difference_as_percent_of_the_mean_size": 15.0, "mean_absolute_difference_in_changes_between_members_as_percent_of_their_mean_size": 27.8}}}, {"quantity": "the fall in the conductivity, as a mean over directions, at 300 K with 1e20 defects per cm³, in per cent", "methods_and_checks": ["Each value is from VASP's force constants in that method, our T-matrix for one defect, and phono3py's Boltzmann equation, with our own sum over the three lowest branches. HSE06 and PBEsol take part of their force constants from r²SCAN, so the three aren't independent. Scattering by free carriers is left out, and for dopants that give them the measured added resistivity is typically four times r²SCAN's. For other impurities r²SCAN's is typically off by a factor of 1.6, either way. Both missed our pass mark of 1.5. Defects nearly always lower the conductivity, so the tally of signs says little here."], "members": [{"member": "Li", "r²SCAN": 42.2, "HSE06": 43.6, "PBEsol": 43.9}, {"member": "Na", "note": "It's rough in PBEsol, for a reason that its own record gives.", "r²SCAN": 53.1, "HSE06": 53.7, "PBEsol": 54.4}, {"member": "K", "note": "It's rough in every method, for a reason that its own record gives. In r²SCAN the guest has moved 0.9 Å off the site of the Ga that it replaces, so it isn't a plain substitution.", "r²SCAN": 62.2, "HSE06": 61.8, "PBEsol": 62.5}, {"member": "Cu", "r²SCAN": 17.4, "HSE06": 21.9, "PBEsol": 15.4}, {"member": "Ag", "r²SCAN": 42.6, "HSE06": 43.3, "PBEsol": 39.4}, {"member": "Au", "r²SCAN": 48.6, "HSE06": 49.5, "PBEsol": 45.7}], "agreement": {"margin": 1.0, "all methods": {"on_each_member's_sign": {"agree": 6, "disagree": 0}, "on_each_pair's_order": {"agree": 14, "disagree": 0, "too_close_to_tell": 1}}, "HSE06 against r²SCAN": {"on_each_member's_sign": {"agree": 6, "disagree": 0}, "on_each_pair's_order": {"agree": 14, "disagree": 0, "too_close_to_tell": 1}, "mean_difference": 1.28, "mean_absolute_difference_as_percent_of_the_mean_size": 3.2, "mean_absolute_difference_in_changes_between_members_as_percent_of_their_mean_size": 10.3}, "PBEsol against r²SCAN": {"on_each_member's_sign": {"agree": 6, "disagree": 0}, "on_each_pair's_order": {"agree": 14, "disagree": 0, "too_close_to_tell": 1}, "mean_difference": -0.8, "mean_absolute_difference_as_percent_of_the_mean_size": 4.3, "mean_absolute_difference_in_changes_between_members_as_percent_of_their_mean_size": 15.0}}}, {"quantity": "the guest's mean stiffness against being moved alone, as a change in per cent from that of the atom that it replaces", "methods_and_checks": ["Each value is from VASP's force constants in that method, our T-matrix for one defect, and phono3py's Boltzmann equation, with our own sum over the three lowest branches. HSE06 and PBEsol take part of their force constants from r²SCAN, so the three aren't independent. Scattering by free carriers is left out, and for dopants that give them the measured added resistivity is typically four times r²SCAN's. For other impurities r²SCAN's is typically off by a factor of 1.6, either way. Both missed our pass mark of 1.5."], "members": [{"member": "Li", "r²SCAN": -50.0, "HSE06": -52.0, "PBEsol": -49.0}, {"member": "Na", "note": "It's rough in PBEsol, for a reason that its own record gives.", "r²SCAN": -42.0, "HSE06": -45.0, "PBEsol": -44.0}, {"member": "K", "note": "It's rough in every method, for a reason that its own record gives. In r²SCAN the guest has moved 0.9 Å off the site of the Ga that it replaces, so it isn't a plain substitution.", "r²SCAN": -50.0, "HSE06": -52.0, "PBEsol": -54.0}, {"member": "Cu", "r²SCAN": -33.0, "HSE06": -38.0, "PBEsol": -25.0}, {"member": "Ag", "r²SCAN": -36.0, "HSE06": -38.0, "PBEsol": -28.0}, {"member": "Au", "r²SCAN": -37.0, "HSE06": -37.0, "PBEsol": -27.0}], "agreement": {"margin": 2.0, "all methods": {"on_each_member's_sign": {"agree": 6, "disagree": 0}, "on_each_pair's_order": {"agree": 11, "disagree": 0, "too_close_to_tell": 4}}, "HSE06 against r²SCAN": {"on_each_member's_sign": {"agree": 6, "disagree": 0}, "on_each_pair's_order": {"agree": 11, "disagree": 0, "too_close_to_tell": 4}, "mean_difference": -2.33, "mean_absolute_difference_as_percent_of_the_mean_size": 5.6, "mean_absolute_difference_in_changes_between_members_as_percent_of_their_mean_size": 21.2}, "PBEsol against r²SCAN": {"on_each_member's_sign": {"agree": 6, "disagree": 0}, "on_each_pair's_order": {"agree": 12, "disagree": 0, "too_close_to_tell": 3}, "mean_difference": 3.5, "mean_absolute_difference_as_percent_of_the_mean_size": 13.3, "mean_absolute_difference_in_changes_between_members_as_percent_of_their_mean_size": 81.1}}}]}